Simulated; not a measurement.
{"formula": "Er2Co12P7", "space_group": "P-6", "property": "orbital make-up of the electronic states", "method": {"name": "r²SCAN, with Löwdin's projections of the states", "program": "our DFT code", "known_error": "In our tests on 61 crystals, our DFT code and VASP agreed within 0.05 eV on a centre and 1 point on a share nine times in ten, but another choice of orbitals often changes a share by 10 to 60% of itself, and typically moves a centre by 0.1 eV, or by 0.3 for an early metal's d and 0.7 for a metal's p."}, "notes": ["Our DFT code projects the states on free atoms' orbitals, made orthogonal by Löwdin's method, and our own script averages over energy, so counts and shares are approximate.", "A shell's centre is the mean energy of the middle 80% of its filled states, over all its element's atoms, and its marks are the means around their 10% and 90% points. Its count includes its share of the bonds, so a formally empty shell has one too.", "Energies are from the Fermi level, and states are counted down to −12 eV, or −17 for Er 5d and P 3p. A shell may have gaps between its marks, so its centre is a mean and needn't be a level. Weight in a distant band can pull a mark far out, and the centre too.", "Densities of states are of both spins, and are converged to about 5%, except beside narrow peaks and in dips. Those at the Fermi level are averaged over about 0.1 eV, so beside a steep edge they take in its tail.", "The rest of the states lies in shells that aren't named, such as most elements' outer s, or in no orbital, as between the atoms. Most metals' empty p shells aren't projected on, so their neighbours' counts and shares take in part of that weight.", "The d shell of Er is wide enough to take in part of the neighbours' states, so its weight in the filled states and at the Fermi level can be too high.", "The remaining notes are on the crystal's structure and ground state.", "Er is calculated as trivalent, with its 4f electrons held in the core, so their moment and levels are left out. Its PAW file is pslibrary's, regenerated with an added f projector that was set by agreement with VASP.", "r²SCAN puts the magnetic metals Cr, Fe and Co too low in energy beside many of their compounds, so one that has been made can seem unstable, most of all where that element is among its competing phases.", "r²SCAN can give a metal moments that are too large, or that the real one lacks, and can choose the wrong order."], "values": {"filled_shells": {"Er 5d": {"electrons_per_atom": 2.5, "centre_eV": null, "lower_mark_eV": null, "upper_mark_eV": -0.7}, "Co 3d": {"electrons_per_atom": 7.9, "centre_eV": -2.26, "lower_mark_eV": -4.8, "upper_mark_eV": -0.8}, "P 3p": {"electrons_per_atom": 3.7, "centre_eV": -5.52, "lower_mark_eV": -7.4, "upper_mark_eV": -2.8}}, "states_at_the_fermi_level_per_eV_per_atom": 0.39, "mean_states_per_eV_per_atom_in_ranges_from_the_fermi_level": {"−1.5 to 0 eV": 1.07, "−0.3 to 0 eV": 0.41, "0 to 0.3 eV": 0.37, "0 to 1.5 eV": 0.53}, "shares_at_the_fermi_level_percent": {"Co 3d": 73, "P 3p": 13, "Er 5d": 8, "the rest": 6}, "states_at_the_fermi_level_per_eV_per_atom_of_its_element": {"Er 5d": 0.31, "Co 3d": 0.5, "P 3p": 0.15}}, "structure": {"cell": {"a": 8.901, "c": 3.573}, "sites": [["Er", "1a", 0, 0, 0], ["Er", "1d", "1/3", "2/3", 0.5], ["Co", "3j", 0.0993, 0.3933, 0], ["Co", "3j", 0.3937, 0.2144, 0], ["Co", "3k", 0.0489, 0.7668, 0.5], ["Co", "3k", 0.5385, 0.1061, 0.5], ["P", "1e", "2/3", "1/3", 0], ["P", "3j", 0.0761, 0.6299, 0], ["P", "3k", 0.2623, 0.0412, 0.5]], "relaxed_in": "r²SCAN", "starting_structure": "a calculated one from the Materials Project"}, "ground_state": {"method": "r²SCAN", "program": "our DFT code", "energy_above_hull_meV_per_atom": 1, "magnetic_order_without_4f_moments": "ferromagnetic"}, "notes_on_the_results": {"notes": ["Part of Er 5d lies far down, among the s bands, which pull its lower mark down to −10.6 eV, and can pull its centre too, which comes out at −3.82 eV, so neither is given as a value.", "Within 1.5 eV of the Fermi level the density of states, per eV and atom and averaged over about 0.1 eV, is highest (1.83) at −1.35 eV. Within 1.5 eV of the Fermi level it is lowest (0.34) at +0.15 eV."]}, "run_times": {"this_property": ["Our DFT code, r²SCAN single point with density of states (21 atoms, 250 k-points, 1,458-point k-mesh for the density of states, spin-polarised): 3.4 min on 16 vCPUs (AMD EPYC)."]}}